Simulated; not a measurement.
{"formula": "In3AlN4", "space_group": "Cm", "property": "phonon spectrum", "method": {"name": "harmonic phonons by finite displacements in r²SCAN", "program": "The DFT code for the forces and phonopy 4.13 for the interpolation, with our own scripts for the force constants and sums", "known_error": "In our tests of r²SCAN on insulators without moments, the highest optical frequency at Γ, without any longitudinal shift, was typically 1.3% from the measured one (91 crystals) and the entropy at 298 K 1.2% (62), with nine in ten within about 6 and 4%, but one soft polar mode was 30% too low."}, "notes": ["The force constants are from frozen waves at 14 distinct wavevectors, on a superlattice that is at least 13 Å across.", "The LO–TO splitting is from Born charges and ε∞ found by perturbation theory with r²SCAN.", "The optical frequencies at Γ are without the shift of the longitudinal modes.", "The sums over the modes are given whether or not the crystal survives to each temperature, and leave out anharmonicity and thermal expansion.", "An instability between the calculated wavevectors could be missed, as could a weak one to a uniform strain.", "The Debye temperature is that of a Debye spectrum with the same mean frequency, and can lie far from the usual one, which rests on the sound waves.", "The dispersion's lines are in the reciprocal axes of the conventional cell, and run from Γ up to the wave that doubles the primitive cell. A point with * is interpolated, which is least sure for the lowest branches, and can make a real mode imaginary. At ζ = 0 the longitudinal modes have their shift for that direction.", "Wavevectors q are in the reciprocal axes of the conventional cell."], "structure": {"cell": {"a": 12.596, "b": 3.421, "c": 5.952, "beta": 117.86}, "sites": [["In", "2a", 0, 0, 0], ["In", "2a", 0.2424, 0, 0.9055], ["In", "2a", 0.4867, 0, 0.4897], ["Al", "2a", 0.7442, 0, 0.4169], ["N", "2a", 0.1964, 0, 0.2227], ["N", "2a", 0.4326, 0, 0.0973], ["N", "2a", 0.6818, 0, 0.6555], ["N", "2a", 0.9157, 0, 0.5901]], "relaxed_in": "r²SCAN", "starting_structure": "an ordered model of a disordered alloy, made by putting other elements into a structure from the Materials Project or the Crystallography Open Database and relaxing it with the learned potential PET-OMat"}, "values": {"has_imaginary_modes": false, "highest_frequency_cm-1": 701, "optical_frequencies_at_gamma_cm-1": [92, 92, 109, 124, 138, 214, 245, 338, 341, 489, 492, 502, 503, 514, 518, 536, 556, 593, 617, 627, 645], "highest_longitudinal_frequency_at_gamma_cm-1": 699, "frequencies_at_zone_boundary_cm-1": {"q = (1, 0, 0)": [68, 70, 79, 89, 97, 129, 161, 173, 215, 219, 311, 330, 485, 487, 497, 514, 523, 528, 558, 592, 599, 630, 640, 700], "q = (0, 0, 1/2)": [77, 80, 87, 99, 106, 149, 156, 166, 211, 214, 309, 324, 488, 490, 500, 522, 533, 552, 556, 592, 610, 620, 647, 692], "q = (1, 0, 1/2)": [77, 80, 87, 100, 105, 144, 154, 171, 214, 217, 305, 328, 490, 495, 500, 519, 525, 539, 553, 596, 601, 628, 654, 696], "q = (1/2, 1/2, 1/2)": [90, 105, 109, 115, 129, 142, 175, 200, 238, 343, 349, 399, 473, 503, 514, 517, 536, 566, 574, 595, 612, 626, 627, 634], "q = (1/2, 1/2, 0)": [99, 110, 132, 136, 142, 157, 177, 196, 226, 337, 344, 381, 485, 503, 515, 534, 552, 571, 596, 602, 604, 615, 627, 634]}, "dispersion_cm-1": {"(ζ, 0, 0)": {"ζ = 0": [0, 0, 0, 92, 92, 109, 124, 138, 214, 245, 340, 351, 489, 493, 502, 514, 517, 535, 556, 567, 606, 624, 637, 697], "ζ = 1/4*": [23, 23, 50, 90, 93, 107, 122, 147, 214, 242, 338, 347, 488, 491, 501, 514, 518, 534, 557, 570, 606, 625, 638, 699], "ζ = 1/2": [43, 44, 87, 94, 97, 104, 124, 163, 214, 234, 332, 337, 487, 488, 499, 514, 519, 532, 557, 578, 606, 627, 638, 700], "ζ = 3/4*": [60, 61, 82, 92, 100, 124, 141, 175, 215, 224, 318, 332, 486, 487, 498, 514, 521, 529, 558, 586, 603, 629, 639, 700], "ζ = 1": [68, 70, 79, 89, 97, 129, 161, 173, 215, 219, 311, 330, 485, 487, 497, 514, 523, 528, 558, 592, 599, 630, 640, 700]}, "(0, ζ, 0)": {"ζ = 0": [0, 0, 0, 92, 92, 109, 124, 138, 217, 245, 338, 341, 492, 502, 503, 503, 518, 536, 553, 593, 617, 627, 645, 648], "ζ = 1/4*": [70, 75, 95, 127, 129, 140, 150, 156, 230, 296, 342, 346, 482, 501, 503, 525, 543, 555, 593, 595, 610, 618, 632, 648], "ζ = 1/2": [99, 108, 131, 135, 146, 153, 183, 194, 224, 336, 344, 382, 484, 501, 516, 536, 550, 575, 592, 602, 604, 615, 627, 634], "ζ = 3/4*": [97, 109, 120, 122, 137, 145, 168, 175, 211, 299, 321, 333, 488, 511, 521, 527, 541, 546, 583, 592, 610, 620, 633, 671], "ζ = 1": [68, 70, 79, 89, 97, 129, 161, 173, 215, 219, 311, 330, 485, 487, 497, 514, 523, 528, 558, 592, 599, 630, 640, 700]}, "(0, 0, ζ)": {"ζ = 0": [0, 0, 0, 92, 92, 109, 124, 138, 214, 245, 338, 350, 489, 492, 502, 509, 514, 531, 556, 593, 610, 618, 630, 689], "ζ = 1/8*": [24, 25, 50, 93, 98, 108, 127, 141, 214, 241, 336, 345, 489, 491, 501, 513, 515, 534, 556, 593, 609, 619, 632, 690], "ζ = 1/4*": [47, 47, 94, 95, 106, 106, 135, 152, 214, 231, 330, 333, 489, 490, 500, 518, 523, 542, 554, 593, 609, 621, 638, 691], "ζ = 3/8*": [66, 68, 92, 103, 106, 134, 146, 164, 214, 218, 316, 326, 488, 490, 500, 521, 530, 551, 553, 593, 609, 621, 644, 692], "ζ = 1/2": [77, 80, 87, 99, 106, 149, 156, 166, 211, 214, 309, 324, 488, 490, 500, 522, 533, 552, 556, 592, 610, 620, 647, 692]}}, "density_of_states": {"bin_width_cm-1": 40, "percent_of_modes": [0, 2, 13, 12, 6, 5, 1, 2, 8, 1, 0, 1, 13, 11, 9, 12, 3, 1]}, "mean_frequency_cm-1": 375, "mean_frequency_by_element_cm-1": {"In": 164, "Al": 376, "N": 533}, "debye_temperature_of_the_mean_frequency_K": 719, "widest_gap_cm-1": 74, "branch_groups": [{"branches": 12, "range_cm-1": [0, 399], "kinetic_energy_percent": {"In": 71, "Al": 18, "N": 10}}, {"branches": 12, "range_cm-1": [473, 701], "kinetic_energy_percent": {"N": 90}}], "zero_point_energy_meV_per_atom": 69.7, "vibrational_free_energy_meV_per_atom": {"50 K": 70, "100 K": 68, "200 K": 58, "298 K": 42, "600 K": -44, "1000 K": -212}, "vibrational_entropy_J_per_K_mol_atoms": {"50 K": 1.5, "100 K": 5.3, "200 K": 12.8, "298 K": 19.4, "600 K": 34.1, "1000 K": 46.2}, "isochoric_heat_capacity_J_per_K_mol_atoms": {"50 K": 3.4, "100 K": 7.8, "200 K": 14.3, "298 K": 18.5, "600 K": 22.9, "1000 K": 24.2}, "isochoric_specific_heat_at_298_K_J_per_g_K": 0.346, "mean_on_site_force_constant_N_per_m": {"In": 256, "Al": 254, "N": 246}, "rms_displacement_along_one_axis_at_298_K_Å": {"In": 0.069, "Al": 0.066, "N": 0.072}, "rms_displacement_along_one_axis_at_0_K_Å": {"In": 0.034, "Al": 0.045, "N": 0.052}, "rms_displacement_by_axis_at_298_K_Å": {"In": {"a": 0.07, "b": 0.069, "c": 0.069}, "Al": {"a": 0.065, "b": 0.068, "c": 0.065}, "N": {"a": 0.072, "b": 0.073, "c": 0.072}}}, "ground_state": {"method": "r²SCAN", "program": "dft", "energy_above_hull_meV_per_atom": 69, "magnetic_order": "none"}, "notes_on_the_results": {"notes": ["The zone's boundary is listed only where a wave doubles the cell. The softest mode there has 88% of its kinetic energy on In, and moves the atoms mostly along b.", "The remaining notes are on the crystal's structure and ground state.", "At its size, the gap in r²SCAN is typically 20 to 40% too narrow, by our tests, and can be under half the real one."]}, "run_times": {"this_property": ["r²SCAN single point (8 atoms, 512 k-points): 32 s on 4 vCPUs (AMD EPYC).", "r²SCAN single point, 282 runs: from 9 s (8 atoms, 512 k-points) to 91 s (32 atoms, 128 k-points) on 16 vCPUs, summing to 2.5 h.", "r²SCAN DFPT permittivity and Born charges with their ground state (8 atoms, 384 k-points, further k-points of its own for the field's response): 72 s on 16 vCPUs (AMD EPYC).", "phonopy, phonon spectrum and thermal properties from given force constants (8 atoms): 4 s on 4 vCPUs (AMD EPYC).", "phonopy, phonon density of states from given force constants (8 atoms): 3 s on 4 vCPUs (AMD EPYC).", "phonopy, phonon dispersion from given force constants (8 atoms): 2 s on 4 vCPUs (AMD EPYC).", "Together these used 41 vCPU-hours."]}}